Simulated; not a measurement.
{"material": "R-3m PtTe(0001) on P4₁32 Nb₃Al₂C(110)", "family": "joints between two conductors", "design": {"substrate": "Nb3Al2C", "film": "PtTe", "fit": 1}, "method": "One abrupt interface between two stoichiometric slabs in vacuum, at 0 K, with the film strained to the substrate. Indices are on the axes of each space group's standard setting. Each crystal was relaxed beforehand in r²SCAN+rVV10 in VASP. The learned potential PET-MAD ranked its faces and endings, and with D3 chose the arrangement, and but for magnetic metals and some other magnets set the film's thinning and inner displacements and each slab's far face, which DFT holds as they are. r²SCAN+rVV10 in our DFT code (PAW, 480 eV, dipole correction) relaxed up to 6 Å on each side of the interface, and the same atoms of each slab alone, for up to three pairs of endings. The values are those of the pair with the highest work of separation less the cost of its two cuts, which is the potential's less what the bare slabs gain in DFT.", "check_against_measurements": {"summary": "The works were compared with published values for 30 pairs. The 6 pairs of solid elements, whose values rest on estimated surface energies, were 0.27 J/m² off (root mean square), but the 24 of a metal on a carbide, nitride or boride, mostly measured as liquid drops and then raised by 28% (the median by which the solid metals' calculated surface energies exceed their liquids' measured surface tensions), were 1.3 J/m² too high on average, and their differences hardly beat predicting none (1.15 against 1.26 J/m²). The work functions of 41 faces, nearly all of elements, were 0.31 eV off, and 0.11 eV too low on average. Works between other compounds, and the distance, are unchecked. About a fifth of the library was added after this comparison: most of its magnets, ordered alloys and semimetals, every crystal of over 24 atoms, and those with Pr, Nd or a noble gas.", "properties": {"work of separation": {"bar": "missed, with an error in a change of 1.18 J/m², against a bar of 0.45 and 1.44 for predicting no change", "least_change_taken_as_resolved": "1.45 J/m²"}, "contact potential": {"bar": "missed, with an error in a change of 0.41 eV, against a bar of 0.30 and 0.82 for predicting no change", "least_change_taken_as_resolved": "0.45 eV"}}}, "warnings": ["Nothing tests whether the two crystals would react, or whether this interface could be grown. Other faces, endings or oxygen contents can give very different values."], "substrate": {"formula": "Nb3Al2C", "space_group": "P4_132", "lattice_lengths_A": [7.081, 7.081, 7.081], "face": "(110)", "cells_in_the_ending": 1, "outer_planes_before_relaxing": "Nb₂Al₂, Al₂C at 0.8 Å, Nb₂ at 1.3 Å, Nb at 1.7 Å", "bare_work_function_eV": 4.13}, "film": {"formula": "PtTe", "space_group": "R-3m", "lattice_lengths_A": [3.96, 3.96, 20.328], "face": "(0001)", "cells_in_the_ending": 1, "outer_planes_before_relaxing": "Te, Pt at 1.2 Å, Pt at 2.7 Å", "note": "The lattice lengths are the unstrained crystal's, and the bare levels the strained film's.", "bare_work_function_eV": 4.84}, "fit": "10 cells of PtTe(0001) on 2 of Nb₃Al₂C(110), with [10-10] along [001], in 141.8 Å² and 224 atoms; the film is strained by +3.2% and +1.2% in the plane and −2.6% along its normal", "values": {"work_of_separation_J_per_m2": 1.51, "shortest_distance_across_A": 2.62, "contact_potential_eV": 0.72}, "standard_errors": {"work_of_separation_J_per_m2": 0.04, "contact_potential_eV": 0.06, "shortest_distance_across_A": 0.05}, "definitions": {"work_of_separation_J_per_m2": "The energy to part the interface into two relaxed slabs, with the film still strained.", "shortest_distance_across_A": "The shortest distance between an atom of the substrate and one of the film.", "contact_potential_eV": "The film's work function less the substrate's, on the bare faces that join.", "standard_errors": "Rough allowances for tied endings, a field in a slab, charge in r²SCAN's bands or a semimetal's gap on the k-mesh. They aren't statistical, and leave out the method's own error."}, "search": ["the learned potential PET-MAD, with D3's dispersion, relaxed 30 placings of 3 pairs of endings, and has a work of separation of 1.65 J/m² for this one", "Nb₃Al₂C ends, before relaxing and in one cell of its face, in Nb₂Al₂, Al₂C at 0.8 Å, Nb₂ at 1.3 Å, Nb at 1.7 Å", "PtTe ends, before relaxing and in one cell of its face, in Te, Pt at 1.2 Å, Pt at 2.7 Å"], "other_endings": ["in the same DFT with Nb₃Al₂C ending in Nb₂Al₂, Nb₂Al₂ at 1.0 Å, Al₂C at 1.8 Å, Nb₂ at 2.2 Å, which ranks 0.07 J/m² behind: contact potential +0.83 eV and work of separation 1.59 J/m² (its joined cell's furthest atom, of Te, moved 0.66 Å)", "in the same DFT with Nb₃Al₂C ending in Al₂C, Nb₂ at 0.4 Å, Nb at 0.8 Å, Nb₂C₂ at 1.3 Å, which ranks 0.26 J/m² behind: contact potential +0.56 eV and work of separation 1.38 J/m² (its joined cell's furthest atom, of Te, moved 1.39 Å; less sure, for a rearranged joined cell)", "another pair of endings ties with the first, in this ranking or in the potential's alone, so its values could have come first"], "bonding": "shortest distance across 2.62 Å (Te–Al, the film's atom first); contacts within 1.17 times their covalent radii and 0.7 Å of both atoms' shortest: Te–Al 4.2 per nm² at 2.62–2.93 Å, Te–Nb 12.0 per nm² at 2.73–3.34 Å, Pt–Nb 1.4 per nm² at 3.05–3.13 Å", "structure": {"cell_A": [[7.081, 0.0, 0.0], [0.0, 20.029, 0.0], [0.0, 0.0, 40.32]], "symbols": "Nb Nb Al Al Al Al C Nb Nb Nb Nb Nb C C Nb Nb Nb Al Al C Al Al Nb Nb Nb Nb Al Al Al Al C Nb Nb Nb Nb Nb C C Nb Nb Nb Al Al C Al Al Nb Nb Nb Nb Al Al Al Al C Nb Nb Nb Nb Nb C C Nb Nb Nb Al Al C Al Al Nb Nb Nb Nb Al Al Al Al C Nb Nb Nb Nb Nb C C Nb Nb Nb Al Al C Al Al Nb Nb Nb Nb Al Al Al Al C Nb Nb Nb Nb Nb C C Nb Nb Nb Al Al C Al Al Nb Nb Nb Nb Al Al Al Al C Nb Nb Nb Nb Nb C C Nb Nb Nb Al Al C Al Al Nb Nb Te Pt Pt Te Te Pt Pt Te Te Pt Pt Te Te Pt Pt Te Te Pt Pt Te Te Pt Pt Te Te Pt Pt Te Te Pt Pt Te Te Pt Pt Te Te Pt Pt Te Te Pt Pt Te Te Pt Pt Te Te Pt Pt Te Te Pt Pt Te Te Pt Pt Te Te Pt Pt Te Te Pt Pt Te Te Pt Pt Te Te Pt Pt Te Te Pt Pt Te", "substrate_atoms": 144, "positions_from_the_learned_potential_A": [[3.73, 5.33, 7.0], [1.58, 7.18, 7.01], [3.12, 2.56, 7.02], [2.17, 19.97, 7.02], [1.19, 4.36, 7.54], [4.12, 8.16, 7.55], [6.19, 1.25, 8.13], [5.61, 3.34, 8.22], [6.78, 9.17, 8.23], [6.19, 6.26, 8.5], [1.04, 1.74, 8.82], [4.26, 0.77, 8.82], [4.39, 5.03, 8.94], [0.92, 7.48, 8.95], [2.66, 6.26, 9.46], [2.06, 9.17, 9.84], [3.25, 3.34, 9.84], [4.79, 8.23, 10.15], [0.53, 4.29, 10.15], [2.66, 1.25, 10.23], [6.58, 20.03, 10.91], [5.82, 2.51, 10.91], [0.3, 7.13, 11.03], [5.01, 5.39, 11.03], [3.87, 0.41, 11.84], [1.44, 2.1, 11.84], [3.04, 7.51, 11.98], [2.27, 5.01, 11.98], [1.27, 9.31, 12.69], [4.04, 3.21, 12.69], [6.2, 6.26, 12.69], [5.63, 8.36, 13.09], [6.76, 4.16, 13.09], [6.2, 1.25, 13.49], [0.89, 6.71, 13.94], [4.43, 5.81, 13.94], [4.43, 0.0, 13.94], [0.89, 2.5, 13.94], [2.66, 1.25, 14.39], [2.09, 4.16, 14.79], [3.22, 8.36, 14.79], [4.81, 3.21, 15.19], [0.5, 9.31, 15.19], [2.66, 6.26, 15.19], [6.57, 5.01, 15.89], [5.8, 7.51, 15.88], [0.33, 2.1, 16.05], [4.98, 0.4, 16.04], [3.83, 5.39, 16.84], [1.45, 7.11, 16.86], [3.03, 2.51, 16.98], [2.27, 20.02, 16.98], [1.23, 4.29, 17.71], [4.03, 8.21, 17.68], [6.19, 1.25, 17.65], [5.57, 3.36, 18.07], [6.8, 9.15, 18.04], [6.15, 6.25, 18.47], [0.74, 1.73, 19.03], [4.55, 0.77, 19.02], [4.35, 5.01, 18.92], [0.83, 7.5, 18.97], [2.58, 6.24, 19.37], [2.11, 9.17, 19.71], [3.14, 3.32, 19.8], [4.77, 8.2, 20.18], [0.49, 4.38, 20.23], [2.65, 1.25, 19.82], [6.7, 10.03, 20.69], [5.7, 2.58, 20.77], [0.14, 7.23, 20.99], [4.9, 5.36, 20.94], [3.73, 15.34, 7.0], [1.58, 17.2, 7.01], [3.12, 12.58, 7.02], [2.17, 9.96, 7.02], [1.19, 14.37, 7.54], [4.12, 18.18, 7.55], [6.19, 11.26, 8.13], [5.61, 13.36, 8.22], [6.78, 19.19, 8.23], [6.19, 16.27, 8.5], [1.04, 11.75, 8.82], [4.26, 10.78, 8.82], [4.39, 15.04, 8.94], [0.92, 17.5, 8.95], [2.66, 16.27, 9.46], [2.06, 19.19, 9.84], [3.25, 13.36, 9.84], [4.79, 18.25, 10.15], [0.53, 14.3, 10.15], [2.66, 11.26, 10.23], [6.58, 10.01, 10.91], [5.82, 12.52, 10.91], [0.3, 17.14, 11.03], [5.01, 15.4, 11.03], [3.87, 10.42, 11.84], [1.44, 12.11, 11.84], [3.04, 17.53, 11.98], [2.27, 15.02, 11.98], [1.27, 19.32, 12.69], [4.04, 13.22, 12.69], [6.2, 16.27, 12.69], [5.63, 18.37, 13.09], [6.76, 14.17, 13.09], [6.2, 11.27, 13.49], [0.89, 16.72, 13.94], [4.43, 15.83, 13.94], [4.43, 10.01, 13.94], [0.89, 12.52, 13.94], [2.66, 11.27, 14.39], [2.09, 14.17, 14.79], [3.22, 18.37, 14.79], [4.81, 13.22, 15.19], [0.5, 19.32, 15.19], [2.66, 16.27, 15.19], [6.59, 15.02, 15.88], [5.81, 17.53, 15.88], [0.34, 12.12, 16.03], [4.98, 10.41, 16.03], [3.86, 15.42, 16.86], [1.48, 17.14, 16.84], [3.05, 12.52, 16.98], [2.27, 10.01, 16.98], [1.29, 14.33, 17.68], [4.07, 18.24, 17.7], [6.2, 11.27, 17.62], [5.6, 13.39, 18.04], [6.81, 19.16, 18.07], [6.24, 16.28, 18.46], [0.78, 11.76, 18.97], [4.56, 10.78, 18.98], [4.49, 15.04, 18.97], [0.95, 17.52, 18.94], [2.74, 16.29, 19.39], [2.15, 19.21, 19.82], [3.22, 13.37, 19.71], [4.8, 18.17, 20.22], [0.58, 14.34, 20.17], [2.67, 11.27, 19.7], [6.68, 19.95, 20.81], [5.77, 12.51, 20.67], [0.36, 17.15, 20.94], [5.21, 15.31, 20.97], [0.37, 7.26, 33.32], [6.25, 5.26, 32.15], [5.05, 7.26, 30.69], [3.85, 5.26, 29.5], [6.39, 5.24, 26.73], [5.18, 7.25, 25.48], [0.61, 7.31, 24.07], [6.48, 5.27, 23.13], [0.37, 11.26, 33.32], [6.25, 9.26, 32.15], [5.05, 11.27, 30.69], [3.85, 9.26, 29.5], [6.24, 9.31, 26.8], [4.92, 11.27, 25.64], [0.26, 11.26, 24.25], [6.18, 9.19, 23.13], [3.91, 9.26, 33.32], [2.71, 7.26, 32.15], [1.51, 9.26, 30.69], [0.31, 7.26, 29.5], [2.84, 7.3, 26.61], [1.53, 9.32, 25.61], [3.78, 9.27, 24.14], [2.82, 7.32, 22.21], [0.37, 15.27, 33.32], [6.25, 13.27, 32.15], [5.05, 15.27, 30.69], [3.85, 13.27, 29.5], [6.13, 13.28, 26.84], [4.92, 15.28, 25.57], [0.24, 15.31, 24.09], [6.02, 13.27, 23.14], [3.91, 13.27, 33.32], [2.71, 11.26, 32.15], [1.51, 13.27, 30.69], [0.31, 11.27, 29.5], [2.59, 11.33, 26.88], [1.39, 13.3, 25.6], [3.69, 13.25, 24.21], [2.55, 11.25, 22.98], [0.37, 19.28, 33.32], [6.25, 17.27, 32.15], [5.05, 19.28, 30.69], [3.85, 17.28, 29.5], [6.15, 17.27, 26.86], [4.93, 19.27, 25.6], [0.25, 19.3, 24.18], [5.94, 17.31, 23.18], [3.91, 17.27, 33.32], [2.71, 15.27, 32.15], [1.51, 17.27, 30.69], [0.31, 15.27, 29.5], [2.61, 15.3, 26.71], [1.37, 17.27, 25.56], [3.6, 17.25, 24.13], [2.54, 15.3, 22.25], [0.37, 3.25, 33.32], [6.25, 1.25, 32.15], [5.05, 3.25, 30.69], [3.85, 1.25, 29.5], [6.19, 1.21, 26.79], [5.11, 3.23, 25.54], [0.52, 3.22, 24.18], [6.13, 1.36, 23.1], [3.91, 1.25, 33.32], [2.71, 19.28, 32.15], [1.51, 1.25, 30.69], [0.31, 19.28, 29.5], [2.62, 19.23, 26.83], [1.49, 1.2, 25.6], [3.77, 1.23, 24.13], [2.52, 19.26, 22.78], [3.91, 5.26, 33.32], [2.71, 3.25, 32.15], [1.51, 5.26, 30.69], [0.31, 3.26, 29.5], [2.77, 3.2, 26.72], [1.7, 5.26, 25.51], [3.99, 5.26, 23.97], [2.82, 3.29, 22.7]], "relaxed_positions_A": [[3.73, 5.33, 7.0], [1.58, 7.18, 7.01], [3.12, 2.56, 7.02], [2.17, 19.97, 7.02], [1.19, 4.36, 7.54], [4.12, 8.16, 7.55], [6.19, 1.25, 8.13], [5.61, 3.34, 8.22], [6.78, 9.17, 8.23], [6.19, 6.26, 8.5], [1.04, 1.74, 8.82], [4.26, 0.77, 8.82], [4.39, 5.03, 8.94], [0.92, 7.48, 8.95], [2.66, 6.26, 9.46], [2.06, 9.17, 9.84], [3.25, 3.34, 9.84], [4.79, 8.23, 10.15], [0.53, 4.29, 10.15], [2.66, 1.25, 10.23], [6.58, 20.03, 10.91], [5.82, 2.51, 10.91], [0.3, 7.13, 11.03], [5.01, 5.39, 11.03], [3.87, 0.41, 11.84], [1.44, 2.1, 11.84], [3.04, 7.51, 11.98], [2.27, 5.01, 11.98], [1.27, 9.31, 12.69], [4.04, 3.21, 12.69], [6.2, 6.26, 12.69], [5.63, 8.36, 13.09], [6.76, 4.16, 13.09], [6.2, 1.25, 13.49], [0.89, 6.71, 13.94], [4.43, 5.81, 13.94], [4.43, 0.0, 13.94], [0.89, 2.5, 13.94], [2.66, 1.25, 14.39], [2.09, 4.16, 14.79], [3.22, 8.36, 14.79], [4.81, 3.21, 15.19], [0.5, 9.31, 15.19], [2.66, 6.26, 15.19], [6.57, 5.01, 15.9], [5.8, 7.51, 15.89], [0.31, 2.1, 16.05], [4.99, 0.4, 16.05], [3.81, 5.39, 16.86], [1.45, 7.12, 16.88], [3.03, 2.5, 16.99], [2.27, 20.03, 16.99], [1.22, 4.29, 17.72], [4.03, 8.21, 17.7], [6.19, 1.25, 17.67], [5.57, 3.35, 18.08], [6.77, 9.16, 18.09], [6.15, 6.24, 18.5], [0.78, 1.71, 19.03], [4.5, 0.79, 19.0], [4.36, 4.99, 18.94], [0.83, 7.51, 18.97], [2.57, 6.23, 19.41], [2.11, 9.17, 19.73], [3.14, 3.31, 19.8], [4.76, 8.18, 20.19], [0.5, 4.38, 20.24], [2.65, 1.25, 19.96], [6.66, 10.02, 20.73], [5.72, 2.57, 20.78], [0.16, 7.22, 20.99], [4.8, 5.37, 21.0], [3.73, 15.34, 7.0], [1.58, 17.2, 7.01], [3.12, 12.58, 7.02], [2.17, 9.96, 7.02], [1.19, 14.37, 7.54], [4.12, 18.18, 7.55], [6.19, 11.26, 8.13], [5.61, 13.36, 8.22], [6.78, 19.19, 8.23], [6.19, 16.27, 8.5], [1.04, 11.75, 8.82], [4.26, 10.78, 8.82], [4.39, 15.04, 8.94], [0.92, 17.5, 8.95], [2.66, 16.27, 9.46], [2.06, 19.19, 9.84], [3.25, 13.36, 9.84], [4.79, 18.25, 10.15], [0.53, 14.3, 10.15], [2.66, 11.26, 10.23], [6.58, 10.01, 10.91], [5.82, 12.52, 10.91], [0.3, 17.14, 11.03], [5.01, 15.4, 11.03], [3.87, 10.42, 11.84], [1.44, 12.11, 11.84], [3.04, 17.53, 11.98], [2.27, 15.02, 11.98], [1.27, 19.32, 12.69], [4.04, 13.22, 12.69], [6.2, 16.27, 12.69], [5.63, 18.37, 13.09], [6.76, 14.17, 13.09], [6.2, 11.27, 13.49], [0.89, 16.72, 13.94], [4.43, 15.83, 13.94], [4.43, 10.01, 13.94], [0.89, 12.52, 13.94], [2.66, 11.27, 14.39], [2.09, 14.17, 14.79], [3.22, 18.37, 14.79], [4.81, 13.22, 15.19], [0.5, 19.32, 15.19], [2.66, 16.27, 15.19], [6.59, 15.02, 15.88], [5.82, 17.53, 15.89], [0.32, 12.11, 16.05], [4.99, 10.42, 16.05], [3.86, 15.42, 16.87], [1.49, 17.14, 16.85], [3.05, 12.52, 16.99], [2.27, 10.02, 16.98], [1.28, 14.33, 17.68], [4.08, 18.25, 17.71], [6.2, 11.27, 17.68], [5.63, 13.38, 18.08], [6.81, 19.18, 18.09], [6.24, 16.29, 18.47], [0.84, 11.75, 18.99], [4.48, 10.79, 19.0], [4.47, 15.04, 18.96], [0.95, 17.55, 18.94], [2.72, 16.31, 19.4], [2.15, 19.22, 19.83], [3.21, 13.37, 19.74], [4.81, 18.17, 20.22], [0.57, 14.36, 20.16], [2.66, 11.27, 19.95], [6.64, 19.96, 20.8], [5.78, 12.55, 20.72], [0.41, 17.18, 20.95], [5.17, 15.34, 20.95], [0.5, 7.24, 33.36], [6.38, 5.23, 32.19], [5.18, 7.24, 30.73], [3.98, 5.24, 29.54], [6.46, 5.19, 26.73], [5.25, 7.2, 25.52], [0.64, 7.31, 24.09], [6.58, 5.27, 23.07], [0.5, 11.24, 33.36], [6.38, 9.24, 32.19], [5.18, 11.24, 30.73], [3.98, 9.24, 29.54], [6.3, 9.22, 26.9], [5.04, 11.21, 25.76], [0.33, 11.28, 24.33], [6.23, 9.25, 23.2], [4.04, 9.24, 33.36], [2.84, 7.24, 32.19], [1.64, 9.24, 30.73], [0.44, 7.24, 29.54], [2.9, 7.27, 26.59], [1.58, 9.3, 25.66], [3.86, 9.26, 24.23], [2.83, 7.41, 22.19], [0.5, 15.25, 33.36], [6.38, 13.25, 32.19], [5.18, 15.25, 30.73], [3.98, 13.25, 29.54], [6.21, 13.22, 26.97], [5.05, 15.28, 25.72], [0.36, 15.24, 24.29], [6.07, 13.3, 23.23], [4.04, 13.24, 33.36], [2.84, 11.24, 32.19], [1.64, 13.25, 30.73], [0.44, 11.24, 29.54], [2.69, 11.26, 27.0], [1.49, 13.24, 25.75], [3.8, 13.22, 24.42], [2.65, 11.29, 23.11], [0.5, 19.25, 33.36], [6.38, 17.25, 32.19], [5.18, 19.25, 30.73], [3.98, 17.25, 29.54], [6.22, 17.31, 26.94], [5.0, 19.25, 25.62], [0.3, 19.2, 24.13], [6.0, 17.1, 23.25], [4.04, 17.25, 33.36], [2.84, 15.25, 32.19], [1.64, 17.25, 30.73], [0.44, 15.25, 29.54], [2.71, 15.29, 26.78], [1.45, 17.27, 25.66], [3.69, 17.22, 24.24], [2.54, 15.23, 22.15], [0.5, 3.23, 33.36], [6.38, 1.23, 32.19], [5.18, 3.23, 30.73], [3.98, 1.23, 29.54], [6.22, 1.19, 26.81], [5.16, 3.2, 25.53], [0.56, 3.2, 24.16], [6.17, 1.32, 23.11], [4.04, 1.23, 33.36], [2.84, 19.25, 32.19], [1.64, 1.23, 30.73], [0.44, 19.26, 29.54], [2.68, 19.24, 26.87], [1.51, 1.15, 25.58], [3.8, 1.2, 24.13], [2.6, 19.18, 22.82], [4.04, 5.23, 33.36], [2.84, 3.23, 32.19], [1.64, 5.23, 30.73], [0.44, 3.23, 29.54], [2.79, 3.15, 26.67], [1.76, 5.24, 25.49], [4.08, 5.23, 23.97], [2.86, 3.26, 22.71]], "largest_force_eV_per_A": 0.043}, "run_times": ["structure search with the learned potential PET-MAD and D3 (224 atoms): 283 s on 16 vCPUs (Intel Xeon).", "r²SCAN+rVV10 relaxation of a slab in our DFT code, 7 runs (80 to 224 atoms): 248 to 2,139 s each on 16 vCPUs (Intel Xeon).", "r²SCAN+rVV10 single point of a slab in our DFT code, 3 runs (224 atoms): 339 to 386 s each on 60 vCPUs (AMD EPYC).", "r²SCAN+rVV10 single point of a slab in our DFT code, 4 runs (80 to 144 atoms): 96 to 265 s each on 16 vCPUs (AMD EPYC, Intel Xeon)."]}